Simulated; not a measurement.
{"formula": "AgCd2AlO4", "space_group": "I-42m", "property": "surface energy and band edges", "of": {"face": "(1 0 1)", "termination": "half a plane of Ag, with O at 0.82 Å beneath it as cut"}, "method": {"name": "r²SCAN on a slab, with HSE06 for the band edges that are marked so", "program": "dft", "known_error": "In our tests on ten faces, ionisation energies were on average 0.4 eV off in HSE06 and 0.8 in r²SCAN, and up to 1.1 and 1.7 too low (MgO), and seven faces' affinities 0.3 and 0.4 eV off on average, and up to 0.9 and 1.2; the surface energy is untested."}, "notes": ["The cut leaves half of one plane on each side, and a face that ends in a whole plane can have very different values.", "The cut breaks 7.7 Ag–O (2.38 Å) and 7.7 Cd–O (2.19 Å) bonds per nm², for the two new faces together.", "The slab is bare and stoichiometric. A learned potential (PET-OMat) chose its cut and starting positions, from which r²SCAN relaxed it, with its middle held. A reconstruction may have been missed.", "The remaining notes are on the crystal's structure and ground state.", "r²SCAN puts Cu's and Ag's filled d levels too high, so such a compound's gap is typically 0.8 to 1.5 eV too narrow, and can close."], "values": {"surface_energy_J_per_m2": 0.98, "ionisation_energy_eV": 5.86, "electron_affinity_eV": 5.58, "ionisation_energy_hse06_eV": 6.59, "electron_affinity_hse06_eV": 5.23, "gap_at_face_eV": 0.28, "tensile_surface_stress_averaged_over_directions_N_per_m": -0.3, "outer_atoms_move_out_from_slab_middle_A": {"Ag": -0.63}}, "structure": {"cell": {"a": 5.116, "c": 8.756}, "sites": [["Ag", "2a", 0, 0, 0], ["Cd", "4d", 0, 0.5, 0.25], ["Al", "2b", 0, 0, 0.5], ["O", "8i", 0.2011, 0.2011, 0.3854]], "relaxed_in": "r²SCAN", "starting_structure": "a calculated one from the Alexandria database", "slab": {"atoms": 80, "thickness_A": 22.1, "surface_cell": {"a": 5.12, "b": 10.14, "gamma": 90.0}}}, "ground_state": {"method": "r²SCAN", "program": "dft", "energy_above_hull_meV_per_atom": 93, "magnetic_order": "none"}, "run_times": {"this_property": ["The learned potential PET-OMat, first guess at the structure, which DFT may not use (8 atoms): 8 s on 4 vCPUs (Intel Xeon).", "The learned potential PET-OMat, screening and relaxations of candidate slabs, 4 runs (at most 128 atoms): from 67 s (1 face) to 13 min (13 faces) on 16 vCPUs (AMD EPYC), summing to 17 min.", "r²SCAN single point, 7 runs (cell with vacuum): from 17 s (48 atoms, 8 k-points) to 85 s (48 atoms, 80 k-points) on 16 vCPUs (AMD EPYC), summing to 4.5 min.", "r²SCAN single point, 6 runs: from 18 s (8 atoms, 288 k-points) to 73 s (8 atoms, 1,920 k-points) on 4 vCPUs (AMD EPYC), summing to 3.7 min.", "r²SCAN single point, 3 runs: from 17 s (8 atoms, 250 k-points) to 59 s (8 atoms, 260 k-points) on 4 vCPUs, summing to 1.9 min.", "r²SCAN single point (48 atoms, 18 k-points, cell with vacuum): 4 s on one H100 GPU.", "r²SCAN relaxation in a fixed cell (48 atoms, 15 k-points, cell with vacuum, 5 steps): 2.1 min on 4 vCPUs (Intel Xeon 6975P-C).", "r²SCAN relaxation in a fixed cell, 5 runs (cell with vacuum): from 18 s (24 atoms, 16 k-points, 7 steps) to 99 s (80 atoms, 15 k-points, 6 steps) on 16 vCPUs (AMD EPYC), summing to 3.2 min.", "r²SCAN single point with band energies, 3 runs (cell with vacuum): from 44 s (40 atoms, 36 k-points, bands at 28 k-points) to 2.6 min (80 atoms, 18 k-points, bands at 18 k-points) on 16 vCPUs (AMD EPYC), summing to 4.2 min.", "r²SCAN single point with band energies, 2 runs (8 atoms, bands at 1 k-point): 8 s (147 k-points) and 10 s (6×6×6 k-mesh) on 4 vCPUs (AMD EPYC).", "HSE06 single point with band energies (8 atoms, 147 k-points, bands at 2 k-points): 21 s on 16 vCPUs (Intel Xeon).", "HSE06 single point, 3 runs (cell with vacuum): from 34 s (24 atoms, 9 k-points) to 2.8 min (48 atoms, 8 k-points) on 16 vCPUs (AMD EPYC), summing to 4.5 min.", "Together these used 9.6 vCPU-hours and 4 s of an H100.", "These runs were for 4 cuts of its faces together."]}}